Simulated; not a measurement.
{"formula": "UTc2Cu", "space_group": "P4/mmm", "property": "Bader charges", "method": {"name": "r²SCAN, with Bader's analysis of the density", "program": "our DFT code", "known_error": "In our tests on over 100 crystals, our DFT code's and VASP's mean charges of an element differed by 0.01 e in the median, and by about 0.3 e at most, in perchlorates, where our DFT code's match a calculation with all the electrons."}, "notes": ["A Bader charge is not an oxidation state: in a salt it's usually smaller, and in an alloy it also counts how the atoms share the space.", "Our own script averages the atoms' charges, and gives any maximum of the density on a bond between two like atoms of a non-metal or metalloid to those atoms.", "Electrons between the atoms, as in an electride, count as an atom's unless the density has a maximum there.", "The values leave out spin–orbit coupling.", "The remaining notes are on the crystal's structure and ground state.", "DFT can miss strong correlation in the 5f bands of uranium, so the real states at the Fermi level may be quite different."], "structure": {"cell": {"a": 4.144, "c": 3.589}, "sites": [["U", "1a", 0, 0, 0], ["Tc", "2e", 0, 0.5, 0.5], ["Cu", "1c", 0.5, 0.5, 0]], "relaxed_in": "r²SCAN", "starting_structure": "a calculated one from the Open Quantum Materials Database"}, "values": {"mean_charges_e": {"U": 0.9, "Tc": -0.29, "Cu": -0.33}, "mean_basin_volumes_Å3": {"U": 17.3, "Tc": 15.9, "Cu": 12.6}}, "ground_state": {"method": "r²SCAN", "program": "our DFT code", "energy_above_hull_meV_per_atom": 9, "magnetic_order": "none"}, "run_times": {"this_property": ["Our DFT code, r²SCAN single point with Bader charges (4 atoms, 3,328 k-points): 71 s on 4 vCPUs (Intel Xeon)."]}}